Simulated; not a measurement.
{"formula": "Fe6RhIr5", "space_group": "Cmmm", "property": "altermagnetism and spin splitting", "method": {"name": "r²SCAN", "program": "dft", "known_error": "Its classing of a given order agreed with a second analysis for all 137 antiferromagnets in our tests, so it is as sure as the calculated order and structure."}, "notes": ["These values belong to the calculated collinear order, which may well not be the real one, and another order would have others.", "The values leave out spin–orbit coupling.", "The remaining notes are on the crystal's structure and ground state.", "r²SCAN puts the magnetic metals Cr, Fe and Co too low in energy beside many of their compounds, so one that has been made can seem unstable, most of all where that element is among its competing phases.", "r²SCAN can give a metal moments that are too large, or that the real one lacks, and can choose the wrong order."], "caution": "The crystal's structure or ground state is in some doubt; see the notes after the results.", "structure": {"cell": {"a": 4.226, "b": 12.678, "c": 5.976}, "sites": [["Fe", "4k", 0, 0, 0.2495], ["Fe", "8n", 0, 0.3334, 0.2495], ["Rh", "2b", 0.5, 0, 0], ["Ir", "2c", 0.5, 0, 0.5], ["Ir", "4i", 0, 0.1665, 0], ["Ir", "4j", 0, 0.1664, 0.5]], "relaxed_in": "r²SCAN", "starting_structure": "a calculated one from the Alexandria database"}, "values": {"is_altermagnet": false, "largest_spin_moment_within_a_sphere_μB": 3.37, "best_other_order_less_best_altermagnet_meV_per_magnetic_atom": -110}, "ground_state": {"method": "r²SCAN", "program": "dft", "energy_above_hull_meV_per_atom": 1, "magnetic_order": "antiferromagnetic"}, "notes_on_the_results": {"notes": ["In the calculated order, spins are opposed in all of the Fe1–Fe1 pairs at 2.99 Å and in all of the Fe1–Fe2 pairs at 2.99 Å. An element's sites are numbered as they come in the structure. The real crystal's pattern can be another.", "It isn't an altermagnet, since a translation takes one spin's atoms to the other's, which makes the two spins' bands the same at every k-point. Of the orders that were searched, the best altermagnet lies 110 meV per Fe higher. That compares the best order of each sort on the structure and k-points of the search's rougher runs, and so leaves out what each gains by relaxing.", "The remaining notes are on the crystal's structure and ground state.", "The crystal's relaxation moved far from the starting structure."]}}